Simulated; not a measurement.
{"formula": "Ti6PdSb", "space_group": "Pm-3", "property": "surface energy and work function", "of": {"face": "(1 1 1)", "termination": "half a plane of Sb, with 3 Ti at 0.71 Å beneath it as cut"}, "method": {"name": "r²SCAN on a slab", "program": "dft", "known_error": "In our r²SCAN tests on four faces of Fe and Ni, work functions were 0.25 to 1.0 eV too low, and Fe's mean surface energy matched measurement; other magnets' are untested."}, "notes": ["The slab was started in the crystal's magnetic order, and no other was tried at the face.", "The surface stress is rough: in our test on one face of a metal, it went from 0.8 to 1.9 N/m with the mesh and the thickness.", "The cut leaves half of one plane on each side, and a face that ends in a whole plane can have very different values.", "The slab is bare and stoichiometric. A learned potential (PET-OMat) chose its cut and starting positions, from which r²SCAN relaxed it. A reconstruction may have been missed, and no other thickness was tried.", "The values leave out spin–orbit coupling."], "caution": "The crystal's structure or ground state is in some doubt; see the notes after the results.", "structure": {"cell": {"a": 5.123}, "sites": [["Ti", "6f", 0.2411, 0, 0.5], ["Pd", "1a", 0, 0, 0], ["Sb", "1b", 0.5, 0.5, 0.5]], "relaxed_in": "r²SCAN", "starting_structure": "a calculated one from the Open Quantum Materials Database", "slab": {"atoms": 64, "thickness_A": 11.8, "surface_cell": {"a": 7.25, "b": 12.54, "gamma": 89.9}}}, "values": {"surface_energy_J_per_m2": 1.86, "work_function_eV": 3.57, "tensile_surface_stress_averaged_over_directions_N_per_m": 1.4, "outer_atoms_move_out_from_slab_middle_A": {"Sb": 0.05}}, "ground_state": {"method": "r²SCAN", "program": "dft", "energy_above_hull_meV_per_atom": 4, "magnetic_order": "antiferromagnetic", "kind_of_order_is_decided_in_this_method": false}, "notes_on_the_results": {"notes": ["The cut breaks 33.0 Ti–Ti (2.47 to 3.14 Å), 13.2 Ti–Pd (2.84 to 2.85 Å) and 13.2 Ti–Sb (2.88 to 2.89 Å) bonds per nm², for the two new faces together.", "Another cut of this face gives 1.87 J/m², as the mean of its two sides.", "The remaining notes are on the crystal's structure and ground state.", "The magnetic order is undecided, since the lowest states are too close to rank with confidence. Only some starts reach its moments, and DFT often gives such a metal moments that the real one lacks, so this one's may not be real."]}, "run_times": {"this_property": ["The learned potential PET-OMat, first guess at the structure, which DFT may not use (16 atoms): 7 s on 4 vCPUs (Intel Xeon).", "The learned potential PET-OMat, screening and relaxations of candidate slabs, 4 runs (at most 96 atoms): from 44 s (1 face) to 1.8 min (9 faces) on 16 vCPUs, summing to 5.4 min.", "r²SCAN relaxation in a fixed cell, 7 runs (spin-polarised, cell with vacuum): from 2.9 min (32 atoms, 25 k-points, 5 steps) to 39 min (64 atoms, 20 k-points, 6 steps) on 16 vCPUs (Intel Xeon), summing to 1.9 h.", "r²SCAN single point, 9 runs (spin-polarised): from 2.5 min (32 atoms, 64 k-points, cell with vacuum) to 25 min (64 atoms, 40 k-points, cell with vacuum) on 16 vCPUs (Intel Xeon), summing to 1.7 h.", "r²SCAN single point, 4 runs (spin-polarised): from 5 s (16 atoms, 832 k-points) to 9 s (16 atoms, 880 k-points) on one H100 GPU, summing to 28 s.", "Together these used 59 vCPU-hours and 28 s of an H100.", "These runs were for 7 cuts of its faces together."]}}